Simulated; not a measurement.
{"formula": "ZnCl2", "space_group": "I-42d", "property": "Seebeck coefficient against doping and temperature", "of": {"carriers": "holes"}, "method": {"name": "Boltzmann equation at a constant relaxation time, on r²SCAN's bands with spin–orbit coupling and without rVV10", "program": "The DFT code and BoltzTraP2 26.3.1", "known_error": "In our only tests with gaps over 1 eV in r²SCAN, on three oxides and TiCoSb, whose gaps reach 2.2 eV, it fell short of all 14 measured coefficients, typically by a third."}, "notes": ["BoltzTraP2 interpolated the bands from 99 k-points that symmetry leaves distinct, and misses further points near the edges by about 1 meV.", "Each mass is that of one parabolic band with as many holes and the same conductivity or Seebeck coefficient.", "The values without an axis are for grains of all orientations side by side.", "While one sign of carrier conducts, the coefficient depends on how the relaxation time changes with energy, and not on its length. The second set of values has scattering in proportion to the density of states, which in doped crystals missed measurements by more, nearly always falling short, and sometimes had the wrong sign.", "Doping only moves the Fermi level in the static crystal's bands, which is crude at 10²¹ per cm³. Phonon drag and polarons are left out, and whether the crystal can be so doped or so heated isn't calculated.", "The remaining notes are on the crystal's structure and ground state.", "The gap of a halide in r²SCAN+rVV10 is typically 25 to 35% too narrow, by our tests."], "caution": "Some of these results are doubtful; see the notes after them.", "structure": {"cell": {"a": 5.287, "c": 10.303}, "sites": [["Zn", "4a", 0, 0, 0], ["Cl", "8d", 0.2503, 0.25, 0.125]], "relaxed_in": "r²SCAN+rVV10", "starting_structure": "a calculated one from the Materials Project"}, "values": {"net_doping_per_cm3": [1e+18, 1e+19, 1e+20, 1e+21], "seebeck_coefficient_microvolt_per_K": {"300 K": [661, 464, 275, 124], "600 K": [778, 579, 383, 199], "900 K": [828, 630, 432, 239]}, "seebeck_coefficient_with_scattering_by_density_of_states_microvolt_per_K": {"300 K": [551, 356, 180, 66], "600 K": [685, 487, 293, 127], "900 K": [753, 554, 358, 173]}, "seebeck_coefficient_by_axis_microvolt_per_K": {"a": {"300 K": [662, 464, 274, 124], "600 K": [776, 578, 381, 197], "900 K": [826, 628, 430, 237]}, "c": {"300 K": [660, 463, 276, 126], "600 K": [780, 582, 386, 202], "900 K": [832, 633, 436, 242]}}, "conductivity_over_relaxation_time_1e18_per_ohm_m_s": {"300 K": [0.013, 0.13, 1.3, 12], "600 K": [0.012, 0.12, 1.2, 11], "900 K": [0.01, 0.1, 1.0, 9.6]}, "conductivity_over_relaxation_time_by_axis_1e18_per_ohm_m_s": {"a": {"300 K": [0.013, 0.13, 1.3, 12], "600 K": [0.011, 0.11, 1.1, 11], "900 K": [0.0098, 0.097, 0.97, 9.3]}, "c": {"300 K": [0.014, 0.14, 1.3, 13], "600 K": [0.012, 0.12, 1.2, 12], "900 K": [0.011, 0.11, 1.1, 10]}}, "fermi_level_below_the_valence_band_top_eV": {"300 K": [-0.12, -0.06, 0.0, 0.1], "600 K": [-0.32, -0.2, -0.08, 0.06], "900 K": [-0.54, -0.36, -0.18, 0.01]}, "conductivity_mass_in_electron_masses": {"300 K": [2.2, 2.2, 2.2, 2.3], "600 K": [2.4, 2.4, 2.4, 2.5], "900 K": [2.8, 2.8, 2.8, 2.9]}, "seebeck_mass_in_electron_masses": {"300 K": [3.7, 3.7, 3.9, 4.7], "600 K": [4.5, 4.5, 4.6, 4.8], "900 K": [4.5, 4.5, 4.5, 4.4]}, "highest_power_factor_over_relaxation_time_1e10_W_per_m_K2_s": {"300 K": 19, "600 K": 44, "900 K": 55}, "doping_at_that_power_factor_per_cm3": {"300 K": 1e+21, "600 K": 1e+21, "900 K": 1e+21}, "seebeck_coefficient_at_that_power_factor_microvolt_per_K": {"300 K": 124, "600 K": 199, "900 K": 239}, "gap_of_these_bands_eV": 4.64}, "ground_state": {"method": "r²SCAN+rVV10", "program": "dft", "energy_above_hull_meV_per_atom": 0, "magnetic_order": "none"}, "notes_on_the_results": {"notes": ["The bands have a gap of 4.64 eV, against a gap of 4.66 eV without spin–orbit coupling.", "Within 0.3 eV of their top, the valence bands have maxima at Γ (one valley), at Γ (one valley, 0.03 eV lower) and at Γ (one valley, 0.11 eV lower).", "The highest power factor is sought among the dopings of 10¹⁷ to 10²¹ per cm³ that give the coefficient the carriers' own sign, and leave the Fermi level within 0.5 eV of the gap. At 300, 600 and 900 K it is still rising at one of those limits."]}, "run_times": {"this_property": ["r²SCAN single point, 2 runs (6 atoms): 5 s (75 k-points) and 5 s (245 k-points) on 4 vCPUs (AMD EPYC).", "r²SCAN single point with band energies, 2 runs (6 atoms, 75 k-points): 5 s (bands at 55 k-points) and 5 s (bands at 3 k-points) on 4 vCPUs (AMD EPYC).", "r²SCAN+SOC single point with band energies, 2 runs (6 atoms, 75 k-points): 13 s (bands at 19 k-points) and 16 s (bands at 30 k-points) on 4 vCPUs (AMD EPYC).", "r²SCAN+SOC single point with band energies (6 atoms, 75 k-points, bands at 74 k-points): 9 s on 16 vCPUs (AMD EPYC).", "BoltzTraP2, band interpolation and Boltzmann transport (6 atoms, 16 bands, 99 irreducible k-points): 7 s on 4 vCPUs (Intel Xeon).", "BoltzTraP2, band interpolation and search for valleys (6 atoms, 16 bands, 99 irreducible k-points): 2 s on 4 vCPUs (Intel Xeon).", "Together these used 6.3 vCPU-minutes."]}}